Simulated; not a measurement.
{"formula": "Ca3Bi2", "space_group": "P-3m1", "property": "spin–orbit splittings at the band edges", "method": {"name": "r²SCAN with spin–orbit coupling", "program": "dft", "known_error": "In our tests on 11 semiconductors with no atom heavier than tellurium, r²SCAN's split-off energies were typically 5% under the measured ones (in Carrier and Wei, arXiv:cond-mat/0403409), while its gaps are usually too narrow, and its spin splittings have had only one test against measurement (Sakano et al., arXiv:1205.3005)."}, "notes": ["The bands, and so the gap, were made self-consistent with spin–orbit coupling, with no atom moved.", "The crystal has an inversion, which with time reversal keeps every level twofold, so no band's spins are split.", "The remaining notes are on the crystal's structure and ground state.", "Without spin–orbit coupling, the gap in r²SCAN+rVV10 of a compound of Pb, Bi or Po can be far wider than the real one, as it is in PbTe and Bi₂Te₃.", "With spin–orbit coupling a gap in r²SCAN+rVV10 is usually too narrow, so it needn't be nearer the real one than the gap without."], "caution": "Some of these results are doubtful; see the notes after them.", "structure": {"cell": {"a": 5.206, "c": 7.456}, "sites": [["Ca", "1a", 0, 0, 0], ["Ca", "2d", "1/3", "2/3", 0.3376], ["Bi", "2d", "1/3", "2/3", 0.7802]], "relaxed_in": "r²SCAN+rVV10", "starting_structure": "a calculated one from the Open Quantum Materials Database"}, "values": {"r²SCAN_gap_without_the_coupling_eV": 1.06, "r²SCAN_gap_with_the_coupling_eV": 0.81, "valence_top_at": "Γ", "conduction_bottom_at": "K", "valence_spin_splitting_meV": 0, "valence_spin_splitting_coefficient_α_eV_Å": 0, "conduction_spin_splitting_meV": 0, "conduction_spin_splitting_coefficient_α_eV_Å": 0}, "ground_state": {"method": "r²SCAN+rVV10", "program": "dft", "energy_above_hull_meV_per_atom": 27, "magnetic_order": "none"}, "notes_on_the_results": {"notes": ["Without the coupling, the valence edge at Γ has three levels within 939 meV. With it, the second pair of levels there lies 748 meV lower than the first, and the third 1.40 eV lower. The closest fit to one threefold level has a split-off energy of 800 meV. That doesn't count as a value, since levels so far apart may be unrelated, and fit by chance.", "Without the coupling, the conduction edge isn't a threefold level that lies clear of the other bands, so it gets no split-off energy.", "The remaining notes are on the crystal's structure and ground state.", "The crystal lies 27 meV per atom above another structure of this formula, one from our own calculations in space group Pnma."]}, "run_times": {"this_property": ["r²SCAN single point, 2 runs (5 atoms): 8 s (240 k-points) and 10 s (75 k-points) on 4 vCPUs (AMD EPYC).", "r²SCAN single point with band energies, 2 runs (5 atoms, 75 k-points): 6 s (bands at 16 k-points) and 10 s (bands at 61 k-points) on 4 vCPUs (AMD EPYC).", "r²SCAN+SOC single point with band energies (5 atoms, 75 k-points, with a search for the band edges over many further k-points): 6 s on 16 vCPUs (AMD EPYC).", "Together these used 3.9 vCPU-minutes."]}}